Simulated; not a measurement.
{"formula": "LiTlCd2Br6", "space_group": "C2/c", "property": "Bader charges", "method": {"name": "r²SCAN+rVV10, with Bader's analysis of the density", "program": "our DFT code", "known_error": "In our tests on over 100 crystals, our DFT code's and VASP's mean charges of an element differed by 0.01 e in the median, and by about 0.3 e at most, in perchlorates, where our DFT code's match a calculation with all the electrons."}, "notes": ["Sites are numbered by element in the order of the structure's list, and are given only where an element's atoms differ by 0.05 e or more.", "A Bader charge is not an oxidation state: in a salt it's usually smaller, and in an alloy it also counts how the atoms share the space.", "Our own script averages the atoms' charges, and gives any maximum of the density on a bond between two like atoms of a non-metal or metalloid to those atoms.", "The values leave out spin–orbit coupling.", "The remaining notes are on the crystal's structure and ground state.", "Without spin–orbit coupling, the gap in r²SCAN+rVV10 of a halide of Tl or Pb is typically about 10% too narrow."], "structure": {"cell": {"a": 14.273, "b": 12.453, "c": 7.903, "beta": 111.02}, "sites": [["Li", "4e", 0, 0.1797, 0.25], ["Tl", "4e", 0, 0.8421, 0.25], ["Cd", "8f", 0.1874, 0.4315, 0.704], ["Br", "8f", 0.1179, 0.0551, 0.1544], ["Br", "8f", 0.1292, 0.2555, 0.5245], ["Br", "8f", 0.1231, 0.4056, 0.9792]], "relaxed_in": "r²SCAN+rVV10", "starting_structure": "a calculated one from the Alexandria database"}, "values": {"mean_charges_e": {"Li": 0.9, "Tl": 0.7, "Cd": 1.05, "Br": -0.62}, "charges_of_unlike_sites_e": {"Br1": -0.64, "Br2": -0.66, "Br3": -0.55}, "mean_basin_volumes_Å3": {"Li": 4.0, "Tl": 31.1, "Cd": 21.2, "Br": 40.7}}, "ground_state": {"method": "r²SCAN+rVV10", "program": "our DFT code", "energy_above_hull_meV_per_atom": 100, "magnetic_order": "none"}, "run_times": {"this_property": ["Our DFT code, r²SCAN+rVV10 single point with Bader charges (20 atoms, 60 k-points): 11 s on 16 vCPUs (AMD EPYC)."]}}